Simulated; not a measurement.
{"formula": "Ti3Mn4P4", "space_group": "Immm", "property": "plasma frequency and Fermi velocity", "method": {"name": "r²SCAN", "program": "The DFT code and BoltzTraP2 26.3.1", "known_error": "In our tests on 28 metals, its plasma frequencies missed the measured ones by 13% in the median and were mostly too high, most of all in the magnets Fe and FeSn, at 1.7 and 2.6 times the measured."}, "notes": ["BoltzTraP2 interpolated the bands from 3222 irreducible k-points. The sums over the Fermi surface are at 300 K, without spin–orbit coupling. The plasma frequency is Drude's, unscreened. All electrons are taken to have one mean free path λ, which isn't calculated. Correlations that make electrons heavier are left out.", "These are the figures of the magnetic order that is given, and can change much with that order.", "The remaining notes are on the crystal's structure and ground state.", "r²SCAN can give a metal moments that are too large, or that the real one lacks, and can choose the wrong order."], "structure": {"cell": {"a": 3.455, "b": 6.79, "c": 12.269}, "sites": [["Ti", "2a", 0, 0, 0], ["Ti", "4j", 0.5, 0, 0.3867], ["Mn", "8l", 0, 0.3017, 0.3261], ["P", "4h", 0, 0.204, 0.5], ["P", "4i", 0, 0, 0.2275]], "relaxed_in": "r²SCAN", "starting_structure": "a calculated one from the Alexandria database"}, "values": {"plasma_frequency_eV": 2.42, "rms_fermi_velocity_1e5_m_per_s": 2.28, "resistivity_times_mean_free_path_1e-16_ohm_m2": 20.4, "lowest_plasma_frequency_eV": 2.16, "highest_plasma_frequency_eV": 2.72, "resistivity_times_mean_free_path_along_best_axis_1e-16_ohm_m2": 16.6, "resistivity_times_mean_free_path_along_worst_axis_1e-16_ohm_m2": 25.2}, "ground_state": {"method": "r²SCAN", "program": "dft", "energy_above_hull_meV_per_atom": 84, "magnetic_order": "antiferromagnetic"}, "notes_on_the_results": {"notes": ["The plasma frequency is 2.72 eV along b, 2.35 along a and 2.16 along c, with a root mean square of 2.42. On their own k-mesh, these sums have 0.57 states per eV and atom at the Fermi level.", "The resistivity times λ is 16.6 × 10⁻¹⁶ Ω m² along b, 21.2 along a and 25.2 along c, with a harmonic mean of 20.4."]}, "run_times": {"this_property": ["r²SCAN single point with band energies, 11 runs (11 atoms, 648 k-points, spin-polarised): from 27 s (bands at 152 k-points) to 50 s (bands at 805 k-points) on 16 vCPUs (AMD EPYC), summing to 6.7 min.", "BoltzTraP2, band interpolation and Boltzmann transport, 3 runs (11 atoms, 12 bands): from 6 s (152 irreducible k-points) to 9 s (1,074 irreducible k-points) on 4 vCPUs (AMD EPYC), summing to 21 s.", "BoltzTraP2, band interpolation and Boltzmann transport (11 atoms, 12 bands, 3,222 irreducible k-points): 29 s on 32 vCPUs (AMD EPYC).", "Together these used 2.1 vCPU-hours."]}}